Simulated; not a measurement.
{"film": "amorphous In–Ga–Zn oxide (In:Ga:Zn = 5:1:3)", "defect": "one added H", "method": "Plane-wave PAW DFT in VASP 6.6.1, with the potentials In_d, Ga_d_GW, Zn, O and H, at 450 eV, in a periodic amorphous cell of about 72 metal atoms, made self-consistent at the one k-point (¼, ¼, ¼). Each run begins with a rough one in PBEsol, which in a charged cell gives a BRMIX warning, as it starts from neutral atoms. Every run is a single point at a structure that r²SCAN relaxed in our DFT code, in a cell that a learned potential had quenched. A defect's structure is a minimum from a search about one site. It needn't be the lowest there, nor its charge the stable one. The cell has one defect for about 100 O, and a uniform background cancels any charge. Its O are matched to the perfect film's by the least movement, which also names any vacant site, and a distance from the defect is from the nearest of that site and its H. r²SCAN and LAK are meta-GGAs, and HSE06 is a screened hybrid. A quadrupole coupling, as NMR sees it, is C_Q = eQV_zz/h, where V_zz is the largest principal value in size of the electric field gradient at the nucleus, with the atoms at rest and no spin. η is that tensor's asymmetry, from 0 to 1, and near 1 the sign of C_Q means little. Q is 2.85783 for ²H, −25.58 for ¹⁷O, 772 for ¹¹⁵In, 107 for ⁷¹Ga and 122 for ⁶⁷Zn, in mb (Pyykkö, Mol. Phys. 116, 1328, 2018), the last good to 8%. The cores are frozen, so their polarisation is left out. The atoms described are any H, any hydroxyl's O, the nearest metal to any H on metal and, where electrons are trapped, the nearby metal or pair of metals whose spheres gain most s electrons in r²SCAN. Beside an H, those must also match the metals that hold the electrons in our DFT code. If that leaves no O or no metal, the most changed one is added, which is that within 4 Å whose 1s level the defect moves most, up or down. In, Ga and Zn count as bonded to O within 2.65, 2.35 and 2.5 Å, and to H within 2.45, 2.2 and 2.25, and H to O within 1.3.", "film's_making": "The film is modelled by 6 cubic, periodic and stoichiometric cells of 168 atoms, with no surface and no hydrogen of their own. A learned potential cooled each from a melt, at 10 K/ps from 1,900 to 700 K, at no pressure. 2 more of this film's cells were dropped for beginning to crystallise. r²SCAN relaxed the cells to zero pressure, though a cube keeps a shear stress of about 1 GPa, and aged them: it put a vacancy (neutral, and +2) or a proton at each O, or a hydride beside each metal atom, relaxed, undid that and relaxed again, and kept any form that was over 0.04 eV lower with no O–O or metal–metal bond. A wider search can still find lower ones. A sputtered or ALD film isn't made so, and its structure may differ.", "known_errors": "Against PySCF's r²SCAN with all electrons in 11 small molecules, the gradients at In, Ga and Zn were on average 10 to 12% too small with the usual potentials, and 2 to 4% with semicore ones, which free the next s and p shells. With either they were about 4% too small at O, and 3% too large at H. In four cells of amorphous InGaZnO₄, semicore potentials raised In's by 10%, Ga's by 9% and Zn's by 4%. No value here is corrected for that. In five defects' cells with the usual potentials, a cutoff of 600 eV or four k-points moved an element's in r²SCAN by under 1% on average. No larger cell was tried, and no second code has repeated a film.", "lab_check": "Against seven measured couplings of Zn, Ga and O in crystalline oxides and hydroxides, r²SCAN's median miss was 20%, which misses our bar of 15%, LAK's 20% and HSE06's 18%. r²SCAN's were 20 to 26% too small at three Ga, 43% at the one Zn, and up to 17% too large at three O. With semicore potentials, which we tried afterwards, its median miss was 18%. We found none at In or H, or in a film.", "series": "Quadrupole couplings: added H atoms in amorphous In–Ga–Zn oxide (In:Ga:Zn = 5:1:3)", "cell": {"name": "cell 2, site 135", "atoms_with_no_defect": "In40 Ga8 Zn24 O96", "side_Å": 12.97, "film's_density_g/cm³": 6.31}, "charge": "+1", "hydrogen_is": "a hydroxyl", "atoms_within_4_Å_of_the_defect_or_described_below,_by_their_numbers_in_this_cell,_xyz_in_Å": "H 168: 0.00 0.00 0.00; O 79: -0.35 -0.77 0.54; O 157: 0.35 1.34 -0.94; Zn 50: -1.38 0.60 1.65; Ga 40: 1.12 -1.99 0.78; In 27: 1.23 -0.24 -2.19; O 134: -2.42 0.70 -0.18; O 107: 2.07 -1.52 -0.71; O 135: -1.08 -0.52 -2.41; In 1: -2.24 -1.43 -0.89; In 15: -1.52 1.49 -1.92; In 10: 1.12 2.60 0.61; O 142: -0.17 2.04 2.21; O 124: 2.71 1.33 0.91; O 99: 2.13 -1.50 2.20; O 122: 0.15 -3.53 0.97; O 136: -1.28 -3.12 -1.86; O 144: -2.53 -0.23 2.97; O 85: -3.06 -2.31 0.78; O 110: 3.20 0.62 -2.21", "nuclei": [{"nucleus": "²H of atom 168", "is": "a hydroxyl's H", "neighbours_(and_how_many_O_each_metal_has)": "nearest O at 1.002 and 1.67 Å; its O has Ga at 1.92 Å (4 O), Zn at 2.04 Å (4 O), In at 2.47 Å (6 O)", "C_Q_MHz": {"r²SCAN": 0.183, "LAK": 0.18, "HSE06": 0.184}, "η": {"r²SCAN": 0.09, "LAK": 0.1, "HSE06": 0.09}}, {"nucleus": "¹⁷O of atom 79", "is": "a hydroxyl's O", "neighbours_(and_how_many_O_each_metal_has)": "Ga at 1.92 Å (4 O), Zn at 2.04 Å (4 O), In at 2.47 Å (6 O); H at 1.002 Å", "from_the_defect_Å": 1.0, "in_the_perfect_film": "Ga at 1.83 Å (4 O), Zn at 1.92 Å (4 O), In at 2.12 Å (5 O)", "moved_from_there_Å": 0.12, "in_the_perfect_film_in_r²SCAN": {"C_Q_MHz": 4.53, "η": 0.26}, "C_Q_MHz": {"r²SCAN": -4.14, "LAK": -4.46, "HSE06": -4.16}, "η": {"r²SCAN": 0.67, "LAK": 0.55, "HSE06": 0.69}}, {"nucleus": "⁷¹Ga of atom 40", "is": "the most changed metal within 4 Å", "neighbours": "O at 1.81, 1.83, 1.83 and 1.92 Å; nearest metal Zn at 3.24 Å", "from_the_defect_Å": 2.41, "in_the_perfect_film": "O at 1.83, 1.83, 1.84 and 1.86 Å; nearest metal Zn at 3.20 Å", "moved_from_there_Å": 0.03, "in_the_perfect_film_in_r²SCAN": {"C_Q_MHz": 10.6, "η": 0.6}, "C_Q_MHz": {"r²SCAN": 20.4, "LAK": 20.6, "HSE06": 21.4}, "η": {"r²SCAN": 0.47, "LAK": 0.47, "HSE06": 0.49}}], "other_atoms_within_4_Å": {"columns": "the atom (and its neighbours), its distance from the defect in Å, C_Q in MHz in the perfect film in r²SCAN, the same here in r²SCAN, LAK and HSE06, and η here in r²SCAN", "rows": ["O 157 (In3, was In3Zn) 1.67 2.89 3.78 3.59 4.00 0.71", "Zn 50 (4 O) 2.24 21.9 19.2 19.7 19.8 0.54", "In 27 (6 O) 2.52 -158 -140 -139 -147 0.63", "O 134 (In3Zn) 2.53 2.55 2.28 2.11 2.44 0.22", "O 107 (InGaZn) 2.67 4.90 5.02 4.74 5.21 0.43", "O 135 (In4) 2.70 0.85 -1.32 -1.22 -1.43 0.70", "In 1 (6 O, was 5 O) 2.80 -278 -330 328 -347 1.00", "In 15 (5 O) 2.87 276 271 268 289 0.50", "In 10 (5 O) 2.90 216 205 204 216 0.50", "O 142 (In2Zn2) 3.01 2.47 2.33 2.15 2.48 0.61", "O 124 (In3) 3.15 4.90 5.14 4.74 5.44 0.67", "O 99 (In2Ga) 3.41 4.79 4.82 4.31 5.12 0.19", "O 122 (GaZn2) 3.67 5.11 5.37 4.98 5.52 0.56", "O 136 (In2Zn2) 3.85 1.83 2.03 1.91 2.14 0.49", "O 144 (InGaZn2) 3.91 4.05 4.48 4.21 4.65 0.34", "O 85 (In2Ga) 3.92 4.18 3.63 3.36 3.85 0.93", "O 110 (In2Zn2) 3.94 3.02 3.09 2.87 3.26 0.55"]}, "run_times": ["r²SCAN ground state, with core levels and field gradients, in VASP, 2 runs (168 to 169 atoms): 593 to 681 s each on 16 vCPUs (AMD EPYC, Intel Xeon).", "LAK ground state, with core levels and field gradients, in VASP (169 atoms): 1,265 s on 16 vCPUs (AMD EPYC).", "HSE06 ground state, with core levels and field gradients, in VASP (169 atoms): 3,421 s on 16 vCPUs (Intel Xeon)."]}